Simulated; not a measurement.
{"material": "P4/mmm TiAl(101) on I4/mcm CuAl₂(110)", "family": "joints between two conductors", "design": {"substrate": "CuAl2", "film": "TiAl", "fit": 1}, "method": "One abrupt interface between two stoichiometric slabs in vacuum, at 0 K, with the film strained to the substrate. Indices are on the axes of each space group's standard setting. Each crystal was relaxed beforehand in r²SCAN+rVV10 in VASP. The learned potential PET-MAD ranked its faces and endings, and with D3 chose the arrangement, and but for magnetic metals and some other magnets set the film's thinning and inner displacements and each slab's far face, which DFT holds as they are. r²SCAN+rVV10 in our DFT code (PAW, 480 eV, dipole correction) relaxed up to 6 Å on each side of the interface, and the same atoms of each slab alone, for up to three pairs of endings. The values are those of the pair with the highest work of separation less the cost of its two cuts, which is the potential's less what the bare slabs gain in DFT.", "check_against_measurements": {"summary": "The works were compared with published values for 30 pairs. The 6 pairs of solid elements, whose values rest on estimated surface energies, were 0.27 J/m² off (root mean square), but the 24 of a metal on a carbide, nitride or boride, mostly measured as liquid drops and then raised by 28% (the median by which the solid metals' calculated surface energies exceed their liquids' measured surface tensions), were 1.3 J/m² too high on average, and their differences hardly beat predicting none (1.15 against 1.26 J/m²). The work functions of 41 faces, nearly all of elements, were 0.31 eV off, and 0.11 eV too low on average. Works between other compounds, and the distance, are unchecked. About a fifth of the library was added after this comparison: most of its magnets, ordered alloys and semimetals, every crystal of over 24 atoms, and those with Pr, Nd or a noble gas.", "properties": {"work of separation": {"bar": "missed, with an error in a change of 1.18 J/m², against a bar of 0.45 and 1.44 for predicting no change", "least_change_taken_as_resolved": "1.45 J/m²"}, "contact potential": {"bar": "missed, with an error in a change of 0.41 eV, against a bar of 0.30 and 0.82 for predicting no change", "least_change_taken_as_resolved": "0.45 eV"}}}, "warnings": ["Nothing tests how far the two crystals would react in time, or whether this interface could be grown. Other faces, endings or oxygen contents can give very different values."], "substrate": {"formula": "CuAl2", "space_group": "I4/mcm", "lattice_lengths_A": [5.99, 5.99, 4.791], "face": "(110)", "cells_in_the_ending": 1, "outer_planes_before_relaxing": "Al, Cu₂ at 0.8 Å, Al at 1.5 Å, Al₂ at 2.9 Å", "on_the_relaxed_bare_face": "each element's outermost atom lies at a depth of 0.0 Å for Al and 0.5 Å for Cu", "bare_work_function_eV": 4.46}, "film": {"formula": "TiAl", "space_group": "P4/mmm", "lattice_lengths_A": [2.806, 2.806, 4.061], "face": "(101)", "cells_in_the_ending": 1, "outer_planes_before_relaxing": "TiAl, TiAl at 2.3 Å", "on_the_relaxed_bare_face": "each element's outermost atom lies at a depth of 0.0 Å for Al and 0.1 Å for Ti", "note": "The lattice lengths are the unstrained crystal's, and the bare levels the strained film's.", "bare_work_function_eV": 4.41}, "fit": "3 cells of TiAl(101) on 2 of CuAl₂(110), with [10-1] along [1-1-1], in 40.6 Å² and 66 atoms; the film is strained by −0.2% and −2.1% in the plane and +0.5% along its normal", "values": {"work_of_separation_J_per_m2": 3.1, "shortest_distance_across_A": 2.57, "contact_potential_eV": -0.05}, "standard_errors": {}, "definitions": {"work_of_separation_J_per_m2": "The energy to part the interface into two relaxed slabs, with the film still strained.", "shortest_distance_across_A": "The shortest distance between an atom of the substrate and one of the film.", "contact_potential_eV": "The film's work function less the substrate's, on the bare faces that join."}, "search": ["the learned potential PET-MAD, with D3's dispersion, relaxed 32 placings of 2 pairs of endings, and has a work of separation of 3.39 J/m² for this one", "CuAl₂ ends, before relaxing and in one cell of its face, in Al, Cu₂ at 0.8 Å, Al at 1.5 Å, Al₂ at 2.9 Å", "TiAl ends, before relaxing and in one cell of its face, in TiAl, TiAl at 2.3 Å", "TiAl's (101) is (111) on the fcc-like axes that are often used for it"], "other_endings": ["in the same DFT with CuAl₂ ending in Al₂, Al at 1.3 Å, Cu₂ at 2.1 Å, Al at 2.9 Å, which ranks 0.10 J/m² behind: contact potential −0.10 eV and work of separation 3.01 J/m², with a bare work function of 4.52 eV for CuAl₂ and Ti–Al nearest across (its joined cell's furthest atom, of Al, moved 0.64 Å)"], "bonding": "shortest distance across 2.57 Å (Al–Al, the film's atom first); contacts within 1.17 times their covalent radii and 0.7 Å of both atoms' shortest: Al–Al 4.9 per nm² at 2.57–2.60 Å, Ti–Al 12.3 per nm² at 2.64–2.94 Å, Al–Cu 9.9 per nm² at 2.65–2.69 Å, Ti–Cu 19.7 per nm² at 2.77–3.08 Å", "structure": {"cell_A": [[-2.396, 4.236, 0.0], [-7.187, -4.236, 0.0], [0.0, 0.0, 35.84]], "symbols": "Al Al Al Cu Cu Al Al Al Al Cu Cu Al Al Al Al Cu Cu Al Al Al Al Cu Cu Al Al Al Al Cu Cu Al Al Al Al Cu Cu Al Ti Al Ti Al Ti Al Ti Al Ti Al Ti Al Ti Al Ti Al Ti Al Ti Al Ti Al Ti Al Ti Al Ti Al Ti Al", "substrate_atoms": 36, "positions_from_the_learned_potential_A": [[-7.19, -0.74, 6.83], [-7.2, -3.49, 6.83], [-2.4, 2.12, 8.08], [-5.99, 0.0, 8.96], [-8.39, 0.01, 8.96], [-7.19, -2.11, 9.67], [-2.4, 3.47, 11.06], [-2.4, 0.78, 11.06], [-7.19, -2.12, 12.39], [-8.38, 0.0, 13.17], [-5.99, 0.0, 13.16], [-2.4, 2.12, 13.83], [-7.18, -0.72, 15.27], [-7.19, -3.51, 15.28], [-2.41, 2.13, 16.45], [-1.2, 0.0, 17.48], [-3.58, 0.0, 17.47], [-7.22, -2.09, 17.61], [-2.4, -0.74, 6.83], [-4.8, 0.75, 6.83], [-4.8, -2.11, 8.08], [-1.2, 0.0, 8.96], [-3.6, 0.01, 8.96], [-4.8, 2.12, 9.67], [-4.79, -0.77, 11.06], [-7.19, 0.78, 11.06], [-4.79, 2.12, 12.39], [-3.59, -0.0, 13.16], [-1.2, 0.0, 13.17], [-4.79, -2.11, 13.84], [-2.4, -0.73, 15.28], [-4.79, 0.73, 15.27], [-4.79, -2.12, 16.47], [-5.99, -0.0, 17.47], [-8.39, 0.02, 17.47], [-4.77, 2.1, 17.64], [-4.16, -0.61, 28.89], [-6.56, 0.82, 29.01], [-4.91, 0.78, 26.6], [-4.91, -2.04, 26.62], [-5.67, 2.17, 24.3], [-5.67, -0.65, 24.3], [-4.02, -0.72, 22.0], [-6.42, 0.72, 22.05], [-4.8, 0.7, 19.87], [-4.79, -2.12, 19.47], [-6.56, -2.02, 28.89], [-8.95, -0.59, 29.01], [-7.31, -0.63, 26.6], [-7.31, -3.45, 26.62], [-8.07, 0.76, 24.3], [-8.07, -2.06, 24.3], [-6.39, -2.13, 21.99], [-8.85, -0.7, 22.0], [-7.18, -0.68, 19.86], [-7.18, -3.58, 19.74], [-1.77, 0.8, 28.89], [-4.16, 2.23, 29.01], [-2.51, 2.19, 26.6], [-2.52, -0.63, 26.62], [-3.28, 3.58, 24.3], [-3.28, 0.76, 24.3], [-1.66, 0.78, 21.96], [-4.0, 2.17, 22.0], [-2.38, 2.1, 19.33], [-2.39, -0.68, 19.75]], "relaxed_positions_A": [[-7.19, -0.74, 6.83], [-7.2, -3.49, 6.83], [-2.4, 2.12, 8.08], [-5.99, 0.0, 8.96], [-8.39, 0.01, 8.96], [-7.19, -2.11, 9.67], [-2.4, 3.47, 11.06], [-2.4, 0.78, 11.06], [-7.19, -2.12, 12.39], [-8.39, 0.0, 13.19], [-5.99, 0.0, 13.17], [-2.4, 2.12, 13.87], [-7.19, -0.7, 15.31], [-7.19, -3.5, 15.33], [-2.41, 2.12, 16.51], [-1.2, 0.0, 17.56], [-3.59, 0.0, 17.54], [-7.21, -2.09, 17.7], [-2.4, -0.74, 6.83], [-4.8, 0.75, 6.83], [-4.8, -2.11, 8.08], [-1.2, 0.0, 8.96], [-3.6, 0.01, 8.96], [-4.8, 2.12, 9.67], [-4.79, -0.77, 11.06], [-7.19, 0.78, 11.06], [-4.79, 2.12, 12.39], [-3.59, -0.0, 13.18], [-1.2, 0.01, 13.19], [-4.79, -2.12, 13.86], [-2.4, -0.73, 15.33], [-4.79, 0.72, 15.31], [-4.79, -2.12, 16.5], [-5.99, -0.01, 17.57], [-8.39, 0.02, 17.55], [-4.78, 2.1, 17.73], [-4.15, -0.63, 29.01], [-6.54, 0.8, 29.13], [-4.89, 0.76, 26.72], [-4.89, -2.06, 26.74], [-5.65, 2.15, 24.42], [-5.65, -0.67, 24.42], [-3.99, -0.75, 22.1], [-6.4, 0.69, 22.16], [-4.78, 0.7, 19.98], [-4.78, -2.12, 19.58], [-6.54, -2.04, 29.01], [-8.94, -0.61, 29.13], [-7.29, -0.65, 26.72], [-7.29, -3.47, 26.74], [-8.05, 0.74, 24.42], [-8.05, -2.08, 24.42], [-6.38, -2.18, 22.08], [-8.84, -0.71, 22.1], [-7.19, -0.68, 19.97], [-7.18, -3.58, 19.84], [-1.75, 0.78, 29.01], [-4.15, 2.21, 29.13], [-2.5, 2.17, 26.72], [-2.5, -0.65, 26.74], [-3.26, 3.56, 24.42], [-3.26, 0.74, 24.42], [-1.66, 0.77, 22.07], [-3.99, 2.16, 22.1], [-2.38, 2.1, 19.43], [-2.39, -0.68, 19.85]], "largest_force_eV_per_A": 0.021}, "run_times": ["structure search with the learned potential PET-MAD and D3 (66 atoms): 106 s on 16 vCPUs (AMD EPYC).", "r²SCAN+rVV10 relaxation of a slab in our DFT code, 5 runs (30 to 66 atoms): 28 to 121 s each on 16 vCPUs (AMD EPYC, Intel Xeon).", "r²SCAN+rVV10 single point of a slab in our DFT code, 5 runs (30 to 66 atoms): 31 to 136 s each on 16 vCPUs (AMD EPYC, Intel Xeon)."]}